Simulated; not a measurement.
{"material": "amorphous SiO₂/largely crystalline HfO₂ with an oxide layer of 50% Ge and 50% Zr", "family": "dipole layers between amorphous silica and largely crystalline hafnia", "design": {"dopant": "Ge", "codopant": "Zr", "share": 50}, "added_cations_1e14_per_cm2": {"Ge": 3.63, "Zr": 3.63}, "method": "Learned potentials made this structure. NEP89 quenched the two films, and PET-MAD relaxed them, and then, with every mass set to 25 u, melted the middle of the stack at 5000 K, held it at 3200 K for 4.5 ps, cooled it to 1400 K in 9 ps and then to 100 K, and relaxed it. r²SCAN at 500 eV (PAW, Γ point, dipole correction) then relaxed it for up to 12 steps, towards 0.12 eV/Å. Atoms tagged 0 stayed where the potentials put them, and those tagged 2 moved as one body. The undoped stacks' and crystalline oxides' values were calculated beforehand in the DFT code, with the same PAW files. A threshold shift is the vacuum step of a blank, which is the same stack with a layer of HfO₂, less this stack's.", "check_against_measurements": "This method missed its check: for six elements, differences between mean shifts were 0.32 V off, where 0.25 was allowed and predicting no change gives 0.44. That supports a large change's direction, and not its size. The other quantities are unchecked. No measured shift was compared for Ge. No measured shift was compared for Zr.", "limits": "There is no silicon channel, gate metal or fixed charge, and the layer was put at the interface by hand. The potentials have no explicit long-range electrostatics. PET-MAD's energies favour large dipoles more than r²SCAN's do, so it probably exaggerates differences between layers. The slab's free faces can set its gap. The melt's height is fixed by an assumed volume for each oxide, which the added thickness mostly repeats.", "note": "This is one small glass. Its step scatters from glass to glass by 0.6 to 1.2 V, depending on the layer, so only the mean of many is a prediction. A state's shares are as the DFT code divides it among the atoms, and another division would give other shares.", "zero_of_the_shifts": "The blank only adds HfO₂ to HfO₂, which should shift nothing, yet its vacuum step lies 0.26 ± 0.05 V from that of the stack with no layer, for an unknown cause. So the zero of these shifts is unsure by about that much, and those from the blank were mostly more negative than the measured ones. This layer's mean shift is negative from the blank and positive from the stack with no layer, so the calculation doesn't show which way it moves a threshold.", "threshold_shift_of_all_cells_V": {"mean": -0.046, "standard_error": 0.062, "cells": 127, "mean_from_the_stack_with_no_layer": 0.218}, "r2SCAN": {"vacuum_step_hafnia_less_silica_eV": -1.427, "slab_gap_eV": 4.282, "highest_filled_state_shares": {"Si": 0.01, "O": 0.95, "Hf": 0.02, "Zr": 0.01, "Ge": 0.0}, "lowest_empty_state_shares": {"Si": 0.0, "O": 0.44, "Hf": 0.55, "Zr": 0.0, "Ge": 0.0}, "threshold_shift_V": 0.576, "largest_force_left_eV_per_angstrom": 0.103, "dopants": {"Ge": {"effective_coordination_number": 3.99, "oxygen_bond_angstrom": 1.761, "share_of_its_oxygens_on_Si": 0.07, "share_of_its_oxygens_on_Hf": 0.64}, "Zr": {"effective_coordination_number": 5.2, "oxygen_bond_angstrom": 2.07, "share_of_its_oxygens_on_Si": 0.11, "share_of_its_oxygens_on_Hf": 0.72}}, "Si_O_Si_bridges": 45, "oxygens_on_one_Si": 6, "O_O_bonds": 0}, "structure_from_the_learned_potentials": {"cell_angstrom": [10.5, 10.5, 29.0], "elements": "Si O Si O O O O O O Si O O O O Si Si O Si O Si O O O O Si O Si Si O O Si O O Si Si Si O O O Si O Si O O O Si Si Si Si O O O O O O O O O O O Si Si O O Si O O Si O O O O O O O Hf Hf O O Hf O O O Hf O O Hf O Hf O O Hf O Hf O O Hf Hf O O Hf O O Hf O O O O Hf Hf Hf O O O O O Hf O Hf O O O O O O O O Hf Hf O O O Hf Hf Hf O O O O O O Hf Hf O O O O O Zr O O Ge Zr O Ge O O Ge Zr O Ge O O O Zr O O O", "tags": "000101000011010100011110011110011111011001010010000110010001110111100011112121111121212121212111112212112121222211122122222112111221221212221222111111111111111111111111", "positions_angstrom": [[9.522, 5.212, 6.356], [1.116, 10.161, 7.567], [8.882, 2.516, 6.349], [1.44, 10.033, 11.75], [2.77, 6.05, 5.524], [8.41, 1.109, 10.523], [8.828, 3.955, 5.572], [6.67, 3.954, 8.922], [2.35, 8.626, 5.642], [1.227, 9.735, 5.977], [9.969, 8.253, 12.317], [9.286, 5.667, 12.327], [7.623, 1.512, 6.082], [4.374, 8.453, 9.827], [9.323, 7.994, 6.296], [3.416, 4.458, 9.122], [2.025, 3.406, 5.261], [4.542, 7.228, 8.807], [2.175, 1.933, 7.312], [2.647, 0.532, 11.246], [0.152, 1.289, 9.092], [0.426, 3.683, 11.942], [2.352, 1.979, 11.928], [5.944, 7.46, 7.988], [6.15, 8.318, 6.608], [4.082, 10.406, 11.608], [8.839, 7.15, 11.88], [9.967, 7.996, 9.405], [2.7, 0.655, 9.632], [8.635, 5.38, 7.724], [1.447, 2.0, 5.855], [6.436, 9.898, 10.776], [6.052, 2.094, 10.789], [6.093, 7.78, 13.424], [9.382, 4.143, 11.758], [2.025, 3.633, 11.793], [1.71, 0.561, 5.134], [4.25, 3.109, 9.29], [5.032, 8.019, 12.218], [3.375, 7.465, 6.092], [9.518, 6.581, 5.514], [6.989, 0.867, 11.302], [7.717, 8.217, 6.188], [4.324, 5.772, 9.452], [3.365, 7.484, 7.717], [2.111, 4.739, 6.237], [0.958, 8.448, 11.691], [8.258, 4.146, 8.699], [6.875, 0.624, 7.248], [3.033, 4.495, 7.533], [9.944, 7.774, 7.802], [6.874, 0.895, 12.894], [8.515, 3.184, 12.727], [5.924, 9.937, 6.701], [8.842, 2.826, 7.947], [9.718, 9.524, 9.779], [4.935, 7.755, 5.637], [0.576, 4.932, 6.736], [10.242, 9.147, 5.608], [0.925, 7.774, 10.194], [9.218, 0.453, 9.274], [5.773, 2.673, 9.328], [5.98, 1.523, 8.241], [8.836, 7.153, 10.23], [5.023, 9.173, 11.101], [8.946, 4.181, 10.177], [7.49, 7.55, 12.617], [1.67, 0.915, 8.464], [10.326, 1.927, 5.977], [8.086, 10.448, 8.094], [2.308, 4.272, 10.304], [1.934, 7.655, 12.751], [4.923, 0.347, 16.372], [9.861, 0.406, 18.231], [1.437, 4.701, 23.862], [6.756, 2.545, 19.761], [8.443, 6.146, 22.331], [3.625, 2.18, 17.655], [5.828, 3.83, 18.575], [0.05, 7.952, 19.706], [3.292, 7.339, 18.317], [1.49, 1.149, 20.262], [6.686, 2.31, 21.856], [10.15, 1.763, 19.676], [1.431, 2.257, 23.799], [9.842, 3.945, 15.162], [3.186, 3.553, 23.438], [9.831, 5.534, 17.538], [6.687, 3.56, 23.442], [8.67, 3.342, 19.649], [4.94, 9.951, 23.858], [3.14, 2.262, 19.676], [10.184, 7.553, 21.841], [3.569, 8.567, 19.837], [8.604, 8.569, 19.476], [2.518, 5.372, 16.979], [5.44, 0.471, 14.345], [7.654, 10.127, 18.535], [6.69, 10.28, 22.045], [8.443, 9.958, 23.856], [4.289, 5.343, 18.341], [3.19, 5.024, 22.046], [0.911, 6.175, 20.035], [6.84, 7.264, 19.615], [10.187, 10.279, 22.034], [3.348, 4.18, 19.565], [3.185, 2.303, 21.85], [3.38, 0.247, 14.096], [4.941, 0.894, 22.336], [10.19, 8.807, 23.424], [1.438, 0.891, 22.323], [10.179, 2.307, 21.844], [1.652, 8.877, 20.177], [4.644, 2.61, 14.818], [0.639, 8.068, 17.606], [8.439, 2.265, 23.808], [4.941, 6.142, 22.335], [1.82, 0.235, 16.462], [3.192, 8.805, 23.428], [6.701, 7.558, 21.849], [3.194, 7.551, 21.846], [3.192, 10.276, 22.038], [4.934, 4.703, 23.866], [6.007, 9.058, 19.254], [4.778, 4.622, 16.382], [1.44, 7.51, 23.794], [4.951, 1.524, 20.247], [10.013, 4.842, 19.323], [3.248, 3.988, 14.956], [8.45, 7.514, 23.806], [6.69, 5.03, 22.052], [4.953, 6.55, 20.154], [8.438, 0.898, 22.33], [1.44, 6.137, 22.328], [10.118, 9.967, 16.464], [4.933, 2.26, 23.812], [8.245, 0.891, 20.222], [4.946, 7.511, 23.804], [8.44, 4.708, 23.863], [10.189, 5.024, 22.042], [5.708, 6.481, 14.313], [6.696, 8.808, 23.434], [10.186, 3.554, 23.434], [1.441, 9.951, 23.849], [0.74, 6.427, 15.221], [1.874, 2.664, 15.071], [6.823, 1.451, 18.095], [3.429, 10.23, 18.769], [6.604, 5.778, 15.938], [8.282, 9.433, 16.79], [6.053, 9.098, 14.335], [3.402, 0.461, 17.192], [8.513, 2.536, 14.631], [9.891, 1.04, 15.171], [1.494, 7.843, 14.427], [8.494, 6.1, 20.188], [0.722, 3.288, 19.032], [2.032, 7.062, 17.018], [1.615, 0.833, 14.461], [2.834, 4.332, 13.012], [9.788, 5.54, 15.78], [2.792, 7.867, 15.612], [8.388, 6.479, 15.415], [7.258, 3.871, 15.853], [5.729, 2.604, 16.652], [0.57, 9.301, 14.665], [6.237, 6.471, 17.831], [6.946, 1.456, 15.393]]}, "structure_after_r2SCAN": {"cell_angstrom": [10.5, 10.5, 29.0], "elements": "Si O Si O O O O O O Si O O O O Si Si O Si O Si O O O O Si O Si Si O O Si O O Si Si Si O O O Si O Si O O O Si Si Si Si O O O O O O O O O O O Si Si O O Si O O Si O O O O O O O Hf Hf O O Hf O O O Hf O O Hf O Hf O O Hf O Hf O O Hf Hf O O Hf O O Hf O O O O Hf Hf Hf O O O O O Hf O Hf O O O O O O O O Hf Hf O O O Hf Hf Hf O O O O O O Hf Hf O O O O O Zr O O Ge Zr O Ge O O Ge Zr O Ge O O O Zr O O O", "tags": "000101000011010100011110011110011111011001010010000110010001110111100011112121111121212121212111112212112121222211122122222112111221221212221222111111111111111111111111", "positions_angstrom": [[9.522, 5.212, 6.356], [1.116, 10.161, 7.567], [8.882, 2.516, 6.349], [1.553, 10.01, 11.693], [2.77, 6.05, 5.524], [8.452, 1.15, 10.468], [8.828, 3.955, 5.572], [6.67, 3.954, 8.922], [2.35, 8.626, 5.642], [1.227, 9.735, 5.977], [10.143, 8.191, 12.274], [9.376, 5.635, 12.312], [7.623, 1.512, 6.082], [4.376, 8.47, 9.804], [9.323, 7.994, 6.296], [3.421, 4.46, 9.113], [2.025, 3.406, 5.261], [4.542, 7.228, 8.807], [2.175, 1.933, 7.312], [2.74, 0.53, 11.202], [0.168, 1.295, 9.083], [0.473, 3.624, 11.918], [2.412, 1.96, 11.907], [5.944, 7.46, 7.988], [6.15, 8.318, 6.608], [4.185, 10.423, 11.546], [8.974, 7.126, 11.858], [10.023, 8.01, 9.386], [2.742, 0.666, 9.595], [8.635, 5.38, 7.724], [1.447, 2.0, 5.855], [6.504, 9.906, 10.672], [6.074, 2.087, 10.782], [6.229, 7.762, 13.344], [9.443, 4.122, 11.713], [2.072, 3.618, 11.77], [1.71, 0.561, 5.134], [4.26, 3.117, 9.294], [5.17, 8.021, 12.14], [3.375, 7.465, 6.092], [9.518, 6.581, 5.514], [7.047, 0.864, 11.234], [7.717, 8.217, 6.188], [4.323, 5.776, 9.453], [3.365, 7.484, 7.717], [2.111, 4.739, 6.237], [1.105, 8.42, 11.604], [8.258, 4.146, 8.699], [6.875, 0.624, 7.248], [3.033, 4.495, 7.533], [9.944, 7.774, 7.802], [7.013, 0.838, 12.822], [8.537, 3.152, 12.624], [5.924, 9.937, 6.701], [8.842, 2.826, 7.947], [9.732, 9.528, 9.776], [4.935, 7.755, 5.637], [0.576, 4.932, 6.736], [10.242, 9.147, 5.608], [1.019, 7.806, 10.091], [9.241, 0.45, 9.244], [5.777, 2.673, 9.326], [5.98, 1.523, 8.241], [8.942, 7.126, 10.217], [5.105, 9.18, 11.037], [8.991, 4.193, 10.146], [7.638, 7.6, 12.558], [1.67, 0.915, 8.464], [10.326, 1.927, 5.977], [8.086, 10.448, 8.094], [2.307, 4.264, 10.281], [2.136, 7.615, 12.59], [5.12, 0.306, 16.266], [10.088, 0.387, 18.031], [1.697, 4.682, 23.673], [7.011, 2.522, 19.581], [8.703, 6.127, 22.143], [3.835, 2.166, 17.492], [6.076, 3.815, 18.432], [0.293, 7.908, 19.526], [3.524, 7.3, 18.136], [1.735, 1.11, 20.077], [6.946, 2.292, 21.667], [10.406, 1.734, 19.482], [1.691, 2.239, 23.61], [10.034, 3.867, 14.948], [3.446, 3.535, 23.249], [10.105, 5.448, 17.32], [6.947, 3.542, 23.253], [8.934, 3.308, 19.45], [5.2, 9.933, 23.669], [3.373, 2.257, 19.509], [10.444, 7.534, 21.652], [3.82, 8.528, 19.653], [8.848, 8.555, 19.301], [2.755, 5.313, 16.796], [5.587, 0.431, 14.26], [7.883, 10.103, 18.36], [6.95, 10.261, 21.856], [8.703, 9.939, 23.667], [4.545, 5.327, 18.193], [3.45, 5.006, 21.857], [1.156, 6.135, 19.838], [7.11, 7.246, 19.436], [10.447, 10.261, 21.846], [3.596, 4.171, 19.397], [3.445, 2.284, 21.661], [3.539, 0.247, 14.0], [5.201, 0.876, 22.147], [10.45, 8.788, 23.235], [1.698, 0.873, 22.134], [10.439, 2.288, 21.656], [1.898, 8.821, 19.99], [4.825, 2.598, 14.71], [0.858, 8.004, 17.418], [8.699, 2.246, 23.619], [5.201, 6.124, 22.146], [2.004, 0.212, 16.343], [3.452, 8.787, 23.239], [6.961, 7.54, 21.661], [3.454, 7.533, 21.657], [3.452, 10.257, 21.849], [5.194, 4.685, 23.677], [6.253, 9.026, 19.064], [5.024, 4.602, 16.252], [1.7, 7.491, 23.605], [5.198, 1.515, 20.065], [10.274, 4.795, 19.113], [3.425, 3.981, 14.892], [8.71, 7.496, 23.618], [6.95, 5.012, 21.864], [5.207, 6.532, 19.97], [8.698, 0.88, 22.141], [1.7, 6.119, 22.139], [10.321, 9.9, 16.301], [5.193, 2.242, 23.623], [8.5, 0.864, 20.042], [5.206, 7.492, 23.616], [8.7, 4.69, 23.674], [10.449, 5.006, 21.853], [5.88, 6.411, 14.163], [6.956, 8.789, 23.245], [10.446, 3.536, 23.245], [1.701, 9.933, 23.66], [0.973, 6.347, 15.01], [2.084, 2.64, 15.034], [7.057, 1.428, 17.931], [3.656, 10.201, 18.616], [6.829, 5.738, 15.775], [8.491, 9.382, 16.624], [6.17, 9.051, 14.284], [3.587, 0.442, 17.05], [8.669, 2.455, 14.494], [10.087, 0.973, 14.993], [1.727, 7.788, 14.275], [8.773, 6.089, 19.992], [1.001, 3.255, 18.867], [2.262, 7.004, 16.852], [1.773, 0.845, 14.348], [2.913, 4.316, 12.961], [10.015, 5.464, 15.562], [3.028, 7.806, 15.451], [8.616, 6.425, 15.245], [7.479, 3.828, 15.713], [5.938, 2.588, 16.519], [0.817, 9.249, 14.533], [6.508, 6.435, 17.67], [7.121, 1.408, 15.289]]}, "run_times": ["melt and quench of 2 cells with the learned potential PET-MAD, 64 runs (168 atoms): 2,109 to 6,136 s each on 4 vCPUs (AMD EPYC, Intel Xeon).", "r²SCAN relaxation, 128 runs (168 atoms): 109 to 1,569 s each on 16 vCPUs (AMD EPYC, Intel Xeon).", "HSE06 single point, 4 runs (168 atoms): 424 to 1,477 s each on 16 vCPUs (AMD EPYC, Intel Xeon)."]}